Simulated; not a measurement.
{"fragment": "H", "formula": "H", "covered_by": "H*, 14 in the cell, or 13.8 a nm²", "face": "RhAl(110)", "about": "Part of a network of reactions for the thermal atomic layer deposition of RhAl on itself. The slab was cut from the crystal at rev-vdW-DF2's lattice (a = 2.990 Å), and is 6.4 Å thick, with its lowest 50% of atoms held and Al and Rh outermost. In rev-vdW-DF2 it had the lowest surface energy of 8 endings of 5 low-index faces that aren't polar, each in its smallest cell, at chemical potentials midway between those of the film's equilibria with its two neighbouring solids. In rev-vdW-DF2's tests of this slab with Cl, CO and an adatom, a finer k-mesh than the energies' moved an energy of adsorption by up to 0.04 eV (2.3%), a wider cell (where the site was the same) by 0.009 eV (0.5%), and more held layers by 0.06 eV (3.7%), where the percentages are of those energies' mean size.", "method": "Plane-wave PAW DFT in our DFT code. rev-vdW-DF2 made the structures and vibrations, from starts that learned potentials proposed, and r²SCAN+rVV10, optB88-vdW and RPBE are single points on those structures. optB88-vdW is close kin to rev-vdW-DF2, so their agreement shows little. RPBE has no dispersion, so it binds large fragments too weakly, to the slab and to each other. A star marks what is adsorbed. Energies are electronic, with no zero-point energy unless they say so. PET-MAD ran with D3 dispersion. The slab is Al32Rh32, with its lowest 32 atoms held, in a cell of 1.01 nm² by 20 Å, with a dipole correction. Its k-mesh is 2×2 shifted for structures and 3×3 for energies, which are extrapolated from a Gaussian smearing of 0.2 eV. Each energy had a search for lower electronic states. rev-vdW-DF2's also tested for a magnet, and the other methods have spin only where it found one. In a bond or a structure the slab's atoms are marked (s) and the layer's (l), and z is from the slab's highest atom under the layer alone. Atoms count as bonded within 1.22 times the sum of their covalent radii plus 0.1 Å, and hollows of different stacking aren't told apart. Wavenumbers are with the slab held still, so by the reduced mass the stretch of a bond to one of its atoms is too low, by up to about half where that atom is much the lighter. The layer is held still too, so the stretch of a heavy atom's bond to one of its light atoms can be several times too low. The layer's copies are spectators, and whatever the equation names is added to them. Every structure has that same count, which stay whole on the slab but are arranged anew, and its energy is taken against the layer alone, as its own search arranged it, which needn't be the lowest way. What is added can squeeze the spectators into the rest of a small cell, which can cost more than on a wide face at this coverage. Only a metal atom that is added, bare or in a complex, may bond to spectators, and not if one of its ligands is their like. Any other bond to one counts as another species, and so as another step. Whether such a layer would form, or last at a process's temperature, isn't tested here.", "the_layer_alone_in_rev-vdW-DF2": {"copies_by_their_bonds": {"H to 1 Rh": 12, "H to 1 Al and 1 Rh": 2}}, "known_errors": ["Against 9 binding energies of H, O and small molecules on Ru, Rh and Ir, derived from measurements, the mean absolute error was 0.33 eV (29% of the mean size) in rev-vdW-DF2, 0.49 (43%) in r²SCAN+rVV10, 0.33 (29%) in optB88-vdW and 0.29 (25%) in RPBE. In rev-vdW-DF2, all of them were too strong. RPBE's error is mostly that of NH₃ and two alkanes, which it binds too weakly or not at all. In rev-vdW-DF2, 7 differences between them of over 0.2 eV (0.61 on average) were 25% off, and 100% had the right sign. So rev-vdW-DF2 missed our pass mark (0.2 eV and 25%, with differences under 50% off and 85% right in sign). Trends between faces are barely tested. No measured case had a halogen, a precursor or a large ligand, or was on Mo or a compound.", "That check is of clean faces. Among spectators only two values were checked, water's binding among O on Ru and CO's barrier to burning among O on Rh (with 0.44 of a layer, against the measured 0.5), and the mean absolute error was 0.18 eV (20% of the mean size) in rev-vdW-DF2, 0.33 (37%) in r²SCAN+rVV10, 0.18 (21%) in optB88-vdW and 0.27 (30%) in RPBE. These are too few for a pass.", "A lower arrangement may exist. A fragment that is no step's reactant has seldom had such a start.", "Of 161 random states and tops on covered faces, a search twice as long from another seed found one lower by over 0.1 eV for 29 (18%), by 1.12 eV at most, and only a higher one for 25. It found one for 1 of the 2 that had none.", "In 14 random cases with no spin in the narrower cells, VASP's r²SCAN+rVV10 gave the saddles' heights over their two ends within 0.008 eV of this program's on average (1.0% of their mean size), and 0.04 eV at worst."], "search": "The learned potential PET-MAD relaxed 72 starts, and then 32 changes to the lowest. Some were set aside, as a spectator rose out of contact with the slab (6 starts); it bonded to a spectator (1 start). Another learned potential relaxed the lowest again. DFT relaxed 5 of the proposed structures.", "reaction": "0.5 H2(g) → H*", "its_energy_eV": {"covered": {"rev-vdW-DF2": -0.05, "r²SCAN+rVV10": -0.17, "optB88-vdW": 0.01, "RPBE": 0.07, "range": "0.24 eV, of values near zero (0.18 eV without RPBE)", "signs": "differ, but only by RPBE's"}, "clean": {"rev-vdW-DF2": -0.49, "r²SCAN+rVV10": -0.6, "optB88-vdW": -0.43, "RPBE": -0.37}}, "rise_from_the_clean_face_eV": {"rev-vdW-DF2": 0.44, "r²SCAN+rVV10": 0.43, "optB88-vdW": 0.44, "RPBE": 0.44, "range": "0.01 eV, 2% of their mean size (0.01 eV without RPBE)", "signs": "agree"}, "in_rev-vdW-DF2": {"bonded": "H to 1 Rh", "bonded_on_the_clean_face": "H to 1 Al and 2 Rh", "bonds_to_the_slab_Å": {"H1–Rh(s)": [1.64]}, "bader_charge_e": -0.3, "work_function_eV": {"the_layer_alone": 4.54, "with_it": 4.43}, "wavenumbers_cm-1": "460 683 1757", "to_the_nearest_spectators_Å": ["H1–H(l) 2.08", "H1–H(l) 2.20", "H1–H(l) 2.94"], "structure_Å": "H1 0.00 0.00 1.16; Rh(s) 0.78 -0.71 -0.09; H(l) 1.73 -1.16 1.16; H(l) -2.03 0.85 1.19; H(l) 1.67 2.42 1.17"}, "run_times": ["a search for a fragment's layers with the learned potential PET-MAD (88 atoms): 1,037 s on 16 vCPUs (AMD EPYC).", "anneals by molecular dynamics, and relaxations with a learned potential, and not DFT (78 atoms): 115 s on one shared H100.", "relaxations with a learned potential, and not DFT, 2 runs (78 to 79 atoms): 1 to 2 s each on one shared H100.", "rev-vdW-DF2 relaxation of a slab in our DFT code, 9 runs (78 to 79 atoms): 41 to 117 s each on 16 vCPUs (AMD EPYC, Intel Xeon).", "rev-vdW-DF2 single point on a slab in our DFT code, with a search for lower electronic states, 4 runs (78 to 79 atoms): 11 to 199 s each on 16 vCPUs (AMD EPYC, Intel Xeon).", "a search for a fragment's poses with the learned potential PET-MAD (65 atoms): 48 s on 16 vCPUs (Intel Xeon).", "a search for a fragment's poses among spectators with the learned potential PET-MAD (79 atoms): 168 s on 16 vCPUs (AMD EPYC).", "r²SCAN+rVV10 single point on a slab in our DFT code, with a search for lower electronic states, 2 runs (78 to 79 atoms): 89 to 96 s each on 16 vCPUs (AMD EPYC, Intel Xeon).", "optB88-vdW single point on a slab in our DFT code, with a search for lower electronic states, 2 runs (78 to 79 atoms): 22 to 26 s each on 16 vCPUs (AMD EPYC).", "RPBE single point on a slab in our DFT code, with a search for lower electronic states, 2 runs (78 to 79 atoms): 16 to 18 s each on 16 vCPUs (AMD EPYC).", "rev-vdW-DF2 force constants of an adsorbate by finite differences in our DFT code (79 atoms): 173 s on 16 vCPUs (Intel Xeon)."]}